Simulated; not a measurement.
{"property": "hyperfine couplings of a paramagnetic defect, as ESR and ENDOR would see them", "host": "β-Si₃N₄", "formula": "Si3N4", "defect": "Tc on a site of Si", "symbol": "Tc_Si", "charge": 0, "spin_S": "1/2", "method": "Every coupling is calculated by DFT, and not measured, in the plane-wave PAW program VASP 6.6.1 (a patched build), with the tensors as in Szász, Hornos, Marsman and Gali (Phys. Rev. B 88, 075202). Each is under its method's name: the screened hybrid HSE06; DD-PBE0, an unscreened hybrid with a share of 1/ε∞ = 0.248 of exact exchange (with ε∞ from r²SCAN in our DFT code); the meta-GGA r²SCAN; or the GGA PBEsol. With less exact exchange a trapped carrier tends to spread further. The cell has 168 sites, on r²SCAN's lattice from our DFT code, with the Γ point alone, a cutoff of 400 eV and the PAW files N, Si_GW and Tc_sv_GW. The starting structure and the spin came from an earlier search over sites, shapes and spins, in r²SCAN and HSE06 in our DFT code. HSE06 relaxed it at that spin, aiming at forces under 0.05 eV/Å. Each method was then made self-consistent at that one structure and spin, from HSE06's orbitals. The contact term includes VASP's perturbative term for the core's polarisation at N and Tc, which VASP finds with a GGA's potential in every method. It leaves out the frozen core's polarisation at Si. The calculation is scalar-relativistic, with no spin–orbit coupling, and so has no g shift and no orbital term. It has no vibrations either. Nuclear spins, moments and abundances are from EasySpin's table, after Stone (IAEA INDC(NDS)-0658 and 0650).", "lab_check": "For transition-metal guests' own nuclei, the method missed its check against 28 measured couplings: HSE06's median error in a coupling's size was 39%, with 8 within 30%. DD-PBE0's was 39%, r²SCAN's 51% and PBEsol's 48%. Even the 16 d³ and d⁵ ions of V to Fe, which have little orbital moment, were all too small in size in HSE06, by 30 to 57%. The 5 d⁷ and d⁸ ions of Co, Ni and Cu, whose orbital term is left out, were all too large, by 15 to 216%. For nuclei other than transition-metal guests' own, the method passed its check against 73 measured couplings of 45 centres: HSE06's median error in a coupling's size was 7%, with 65 within 30%. DD-PBE0's was 7%, r²SCAN's 10% and PBEsol's 19%. HSE06's median error in 16 measured quadrupole couplings' sizes was 8%, and 58 of 71 centres had the point group of their source's model. Signs weren't checked, and many of the measured values were read from abstracts or from others' tables. Another 8 measured centres have no finished calculation.", "known_error": "In tests in HSE06 on a few centres, the largest coupling of the atom with the most spin changed by up to 7% in a cell twice as large (5 centres, in SiC, AlN, Si₃N₄ and HfO₂), by up to 3% with a higher cutoff and finer grids (9 centres), and by under 1% when relaxed further (10). In the first two of those tests, weaker couplings changed by up to 11% and 6%. All of those were at the Γ point. For five more centres in smaller cells of InGaZnO₄, In₂O₃ and ZnO, three of them at a mean-value point, the higher cutoff and finer grids changed none by over 4%. In narrower gaps the spin reaches further, and the errors are larger: for Se⁺ in Si, in PBEsol, 512 sites on a mesh changed the nearest Si's coupling by about 20%, and a weaker one by over a factor of two. Each PAW file was tested on a few small radicals or free ions, against all-electron X2C in PySCF in the same functional, with the coupling's operator by our own code. Each isotope below has VASP's error in a for the worst test with s-like spin, and for the worst with pure p or d spin, whose a comes from polarisation alone, where there was such a test. Those errors are percentages of the all-electron HSE06 value, and a positive one lies on the side away from zero. With p or d spin, much of r²SCAN's and PBEsol's difference from HSE06 in a is this error in the core's treatment, so b and the atoms' spins compare the functionals more fairly. The field gradients weren't tested in that way. Quadrupole couplings of B, Zn, Ga, Ge and In may be somewhat off. Searching 47 defects again, with three times the random moves, found a state that was over 0.1 eV lower at 5 of their 154 stable charges (3%), all in oxides.", "definitions": "Couplings are for H = S·A·I, with the state's whole spin S, and include the sign of the isotope's magnetic moment. The isotropic part a is the contact term. The axial part b is half of the dipolar principal value of largest size, so an axial tensor has a + 2b along its axis and a − b across it. At g = 2, 28.0 MHz splits a line by 1 mT. Vzz is the electric field gradient's principal value of largest size, and η is |Vxx − Vyy|/|Vzz|. In the methods other than HSE06, b and Vzz are from the principal values whose axes lie nearest to HSE06's. An atom's spin is the net spin, in electrons, of all the space that is nearer to it than to any other atom, so a vacancy's is shared among its neighbours. The parts by angular momentum are those within its PAW sphere, which misses much of a diffuse orbital and can take in some of a neighbour's. Places are in Å from the defect's middle. They and the axes are in the Cartesian frame of the primitive cell below. A small v is a vacancy.", "notes": ["Spin lies in the d shell of Tc. Except in high-spin d⁵ and octahedral d³, the missing orbital term can change its couplings by up to a factor of three, or even their sign."], "structure_in_HSE06": {"in_words": "One Tc lies on a 4-fold site of Si, with 4 N at 1.87 to 2.02 Å.", "atoms_as_element_x_y_z_spin": ["Tc 0.00 0.00 0.00 0.74", "N 1.33 -1.31 0.00 0.00", "N -0.28 0.88 -1.66 0.09", "N -0.28 0.88 1.66 0.09", "N -1.64 -1.17 0.00 0.02"]}, "spin_on_all_atoms_by_element": {"HSE06": {"N": 0.23, "Si": 0.03, "Tc": 0.74}, "DD-PBE0": {"N": 0.23, "Si": 0.03, "Tc": 0.74}, "r²SCAN": {"N": 0.25, "Si": 0.04, "Tc": 0.71}, "PBEsol": {"N": 0.29, "Si": 0.05, "Tc": 0.66}}, "isotopes": {"⁹⁹Tc": {"I": "9/2", "γ/2π_MHz/T": 9.629, "Q_barn": -0.129, "natural_abundance_percent": 0.0, "tests_on_radicals": {"with pure d spin": {"all_electron_a_in_HSE06_MHz": -621, "VASP's_error_percent": {"HSE06": 1, "r²SCAN": 2, "PBEsol": 0}}}}, "²⁹Si": {"I": "1/2", "γ/2π_MHz/T": -8.465, "natural_abundance_percent": 4.6832, "tests_on_radicals": {"with s-like spin": {"all_electron_a_in_HSE06_MHz": -416, "VASP's_error_percent": {"HSE06": 1, "r²SCAN": -5, "PBEsol": 2}}, "with pure p spin": {"all_electron_a_in_HSE06_MHz": -145, "VASP's_error_percent": {"HSE06": 3, "r²SCAN": -15, "PBEsol": 8}}, "VASP's_error_in_b_in_HSE06_percent": -1}}, "¹⁴N": {"I": "1", "γ/2π_MHz/T": 3.078, "Q_barn": 0.02044, "natural_abundance_percent": 99.632, "tests_on_radicals": {"with s-like spin": {"all_electron_a_in_HSE06_MHz": 127, "VASP's_error_percent": {"HSE06": 2, "r²SCAN": 13, "PBEsol": 5}}, "with pure p spin": {"all_electron_a_in_HSE06_MHz": 26.2, "VASP's_error_percent": {"HSE06": 6, "r²SCAN": 67, "PBEsol": 22}}, "VASP's_error_in_b_in_HSE06_percent": 3}}}, "about_the_shells": "No symmetry was imposed on the runs. The approximate point group has those of the crystal's operations that keep the nearby atoms within 0.07 Å (0.2 Å in a flexible network, if its bonds match), and the main spins and their couplings within 15%, in HSE06 or on a mesh if one was run. Spins and tensors are averaged over it, since the supercell and its k-point often have less symmetry than the defect. Where they split like nuclei by more than that, the group found is too low. A shell is the nuclei of one element that lie about as far from the defect's middle and whose principal values match within about 5% of the largest, by symmetry or by chance. Its values are their mean, and its place, neighbours and axis are those of one of them. Only the defect's own atoms, those with the most spin and the most strongly coupled are given, and none that lies nearly as close to the defect's image in the next cell. The values are for one frozen structure, whose spin can be gathered on fewer atoms than ESR finds. A real centre that hops or tunnels between like distortions shows their average, and one on another of the host's sites may differ.", "approximate_point_group": "Cs", "shells": [{"nucleus": "⁹⁹Tc", "count": 1, "role": "the defect's own and the one with the most spin in HSE06", "place_Å": "0.00 0.00 0.00", "neighbours": "4 N at 1.87 to 2.02 Å", "spin_on_each_atom": {"HSE06": 0.736, "DD-PBE0": 0.736, "r²SCAN": 0.712, "PBEsol": 0.659}, "spin_in_its_sphere_in_HSE06": {"s": 0.003, "d": 0.69}, "isotropic_a_MHz": {"HSE06": -312, "DD-PBE0": -325, "r²SCAN": -303, "PBEsol": -199}, "core's_part_of_a_in_HSE06_MHz": -69.8, "axial_b_MHz": {"HSE06": -128, "DD-PBE0": -127, "r²SCAN": -115, "PBEsol": -117}, "principal_values_in_HSE06_MHz": [-567, -186, -183], "axis_of_b_in_HSE06": "-0.42 0.91 0.00", "quadrupole_coupling_eQVzz/h_MHz": {"HSE06": 34.6, "DD-PBE0": 34.6, "r²SCAN": 33.4, "PBEsol": 33.3}, "η_in_HSE06": 0.04}, {"nucleus": "²⁹Si", "count": 2, "place_Å": "-2.42 -1.67 -1.44", "from_the_nearest_atom_with_the_most_spin_Å": 3.27, "neighbours": "4 N at 1.71 to 1.75 Å", "spin_on_each_atom": {"HSE06": 0.006, "DD-PBE0": 0.006, "r²SCAN": 0.007, "PBEsol": 0.007}, "spin_in_its_sphere_in_HSE06": {"s": 0.003, "p": 0.004, "d": 0.001}, "isotropic_a_MHz": {"HSE06": -23.0, "DD-PBE0": -23.1, "r²SCAN": -25.8, "PBEsol": -27.9}, "axial_b_MHz": {"HSE06": -1.72, "DD-PBE0": -1.73, "r²SCAN": -1.77, "PBEsol": -1.78}, "principal_values_in_HSE06_MHz": [-26.4, -21.4, -21.2], "axis_of_b_in_HSE06": "0.60 0.34 0.73"}, {"nucleus": "¹⁴N", "count": 2, "place_Å": "-0.28 0.88 1.66", "from_the_nearest_atom_with_the_most_spin_Å": 1.9, "neighbours": "2 Si at 1.70 to 1.71 Å and 1 Tc at 1.90 Å", "spin_on_each_atom": {"HSE06": 0.091, "DD-PBE0": 0.091, "r²SCAN": 0.097, "PBEsol": 0.107}, "spin_in_its_sphere_in_HSE06": {"s": 0.001, "p": 0.051}, "isotropic_a_MHz": {"HSE06": 0.57, "DD-PBE0": 0.49, "r²SCAN": 3.86, "PBEsol": -0.27}, "core's_part_of_a_in_HSE06_MHz": -4.3, "axial_b_MHz": {"HSE06": 5.15, "DD-PBE0": 5.14, "r²SCAN": 5.28, "PBEsol": 5.38}, "principal_values_in_HSE06_MHz": [10.9, -4.66, -4.51], "axis_of_b_in_HSE06": "0.98 0.17 -0.14", "quadrupole_coupling_eQVzz/h_MHz": {"HSE06": -1.51, "DD-PBE0": -1.52, "r²SCAN": -1.45, "PBEsol": -1.25}, "η_in_HSE06": 0.19}, {"nucleus": "¹⁴N", "count": 1, "place_Å": "-1.64 -1.17 0.00", "from_the_nearest_atom_with_the_most_spin_Å": 2.02, "neighbours": "2 Si at 1.71 Å and 1 Tc at 2.02 Å", "spin_on_each_atom": {"HSE06": 0.023, "DD-PBE0": 0.023, "r²SCAN": 0.027, "PBEsol": 0.028}, "spin_in_its_sphere_in_HSE06": {"s": -0.002}, "isotropic_a_MHz": {"HSE06": -5.4, "DD-PBE0": -5.36, "r²SCAN": -2.82, "PBEsol": -4.58}, "core's_part_of_a_in_HSE06_MHz": -0.16, "axial_b_MHz": {"HSE06": 0.86, "DD-PBE0": 0.86, "r²SCAN": 0.77, "PBEsol": 0.9}, "principal_values_in_HSE06_MHz": [-6.74, -5.79, -3.68], "axis_of_b_in_HSE06": "0.00 0.00 1.00", "quadrupole_coupling_eQVzz/h_MHz": {"HSE06": -2.44, "DD-PBE0": -2.44, "r²SCAN": -2.35, "PBEsol": -2.2}, "η_in_HSE06": 0.14}, {"nucleus": "²⁹Si", "count": 2, "place_Å": "-0.24 -0.17 -3.00", "from_the_nearest_atom_with_the_most_spin_Å": 3.01, "neighbours": "4 N at 1.70 to 1.74 Å", "spin_on_each_atom": {"HSE06": 0.005, "DD-PBE0": 0.005, "r²SCAN": 0.005, "PBEsol": 0.008}, "spin_in_its_sphere_in_HSE06": {"d": 0.002}, "isotropic_a_MHz": {"HSE06": 3.4, "DD-PBE0": 3.36, "r²SCAN": 4.56, "PBEsol": 2.76}, "axial_b_MHz": {"HSE06": -0.53, "DD-PBE0": -0.53, "r²SCAN": -0.59, "PBEsol": -0.73}, "principal_values_in_HSE06_MHz": [4.4, 3.47, 2.33]}, {"nucleus": "¹⁴N", "count": 1, "place_Å": "1.33 -1.31 0.00", "from_the_nearest_atom_with_the_most_spin_Å": 1.87, "neighbours": "2 Si at 1.70 to 1.72 Å and 1 Tc at 1.87 Å", "spin_on_each_atom": {"HSE06": 0.001, "DD-PBE0": 0.001, "r²SCAN": 0.003, "PBEsol": 0.005}, "spin_in_its_sphere_in_HSE06": {"s": -0.001, "p": -0.007}, "isotropic_a_MHz": {"HSE06": -2.8, "DD-PBE0": -2.82, "r²SCAN": -2.26, "PBEsol": -1.97}, "core's_part_of_a_in_HSE06_MHz": 0.45, "axial_b_MHz": {"HSE06": -0.47, "DD-PBE0": -0.47, "r²SCAN": -0.56, "PBEsol": -0.27}, "principal_values_in_HSE06_MHz": [-3.75, -2.68, -1.97], "axis_of_b_in_HSE06": "0.89 -0.45 0.00", "quadrupole_coupling_eQVzz/h_MHz": {"HSE06": 0.8, "DD-PBE0": 0.8, "r²SCAN": 0.82, "PBEsol": 0.71}, "η_in_HSE06": 0.64}, {"nucleus": "²⁹Si", "count": 2, "place_Å": "-0.44 2.58 1.49", "from_the_nearest_atom_with_the_most_spin_Å": 3.01, "neighbours": "4 N at 1.71 to 1.75 Å", "spin_on_each_atom": {"HSE06": 0.004, "DD-PBE0": 0.004, "r²SCAN": 0.003, "PBEsol": 0.005}, "spin_in_its_sphere_in_HSE06": {"d": 0.002}, "isotropic_a_MHz": {"HSE06": 1.87, "DD-PBE0": 1.83, "r²SCAN": 2.46, "PBEsol": 0.48}, "axial_b_MHz": {"HSE06": -0.67, "DD-PBE0": -0.68, "r²SCAN": -0.72, "PBEsol": -0.75}, "principal_values_in_HSE06_MHz": [2.95, 2.14, 0.53], "axis_of_b_in_HSE06": "-0.59 0.78 0.21"}, {"nucleus": "²⁹Si", "count": 2, "place_Å": "1.37 4.93 1.45", "from_the_nearest_atom_with_the_most_spin_Å": 5.32, "neighbours": "4 N at 1.72 to 1.73 Å", "spin_on_each_atom": {"HSE06": 0.001, "DD-PBE0": 0.001, "r²SCAN": 0.001, "PBEsol": 0.001}, "spin_in_its_sphere_in_HSE06": {"p": 0.001}, "isotropic_a_MHz": {"HSE06": -2.34, "DD-PBE0": -2.33, "r²SCAN": -2.93, "PBEsol": -3.5}, "axial_b_MHz": {"HSE06": -0.28, "DD-PBE0": -0.28, "r²SCAN": -0.32, "PBEsol": -0.36}, "principal_values_in_HSE06_MHz": [-2.9, -2.07, -2.04], "axis_of_b_in_HSE06": "0.04 0.99 0.13"}], "agreement_between_methods": {"about": "Each is against HSE06. The overlap is 1 − Σ|s − s′|/Σ(|s| + |s′|) over all atoms, and is 1 where their spins are the same. The counts and the mean are over the shells above that have a principal value of 5 MHz or more in HSE06, and the mean is of the changes' sizes, in the principal value whose axis lies nearest to that of HSE06's largest. DD-PBE0 has nearly HSE06's share of exact exchange in this host, so their agreement is little test.", "DD-PBE0": {"overlap_of_the_atoms'_spins": 1.0, "shells_with_the_same_sign_of_a": "4 of 4", "same_strongest_shell": true, "mean_change_in_the_largest_principal_value_percent": 1}, "r²SCAN": {"overlap_of_the_atoms'_spins": 0.97, "shells_with_the_same_sign_of_a": "4 of 4", "same_strongest_shell": true, "mean_change_in_the_largest_principal_value_percent": 21}, "PBEsol": {"overlap_of_the_atoms'_spins": 0.92, "shells_with_the_same_sign_of_a": "3 of 4", "same_strongest_shell": true, "mean_change_in_the_largest_principal_value_percent": 15}}, "host_crystal": {"space_group": "P6_3/m", "primitive_cell_Å": ["0.0000 0.0000 -2.9061", "3.8027 -6.5865 0.0000", "-7.6055 0.0000 0.0000"], "supercell_matrix": [[0, 2, 1], [0, 1, -1], [-4, -1, 0]], "nearest_image_Å": 13.2}, "run_times": ["a rough start in PBEsol or PBEsol+U, an HSE06 relaxation, and the couplings in HSE06 and then in the three other methods, in VASP (168 atoms): 3,598 s on 16 vCPUs (AMD EPYC)."]}